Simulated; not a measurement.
{"material": "NbAu₂ on diamond(111)", "family": "contacts to diamond", "design": {"semiconductor": "diamond", "face": "(111)", "contact": "NbAu2", "termination": null}, "name": "NbAu₂ on diamond(111)", "semiconductor": "diamond", "semiconductor_face": "(111)", "contact": "NbAu2", "contact_structure": "relaxed from COD 1510446", "contact_space_group": "P6/mmm", "spin": "none, so any magnetic order is left out", "terminating_element": null, "segregated_element": null, "method": "Periodic cells of alternating semiconductor and contact, each with two interfaces and its own orientation of the contact, which takes the strain. The learned potential PET-MAD chose each cell's endings and arrangement. Our DFT code then relaxed all but the semiconductor's middle in r²SCAN (PAW, 480 eV). A barrier joins r²SCAN's Fermi level to the bulk's HSE06 band edges through the electrostatic potential in that middle, with spin–orbit coupling in the valence edge. It and the interface energy are means of the cell's two interfaces. The interface energy is against the bulk semiconductor and the strained contact, whose strain energy is the learned potential's, at the chemical potentials given, which are in the middle of any range that is left free, and against the pure element for any added atoms. That with no reservoir has each cell at the potentials that favour it least, of those that the two crystals allow. A relaxation has settled once its forces are under 0.12 eV/Å and the next step promises under 0.03 eV, or once they are under 0.35 eV/Å and two steps have gained under 0.03 eV.", "check_against_measurements": {"summary": "This method failed its comparison with measurements on such contacts. Against published hole barriers of 38 contacts on bare or terminated diamond, it was 0.62 eV off (root mean square), and 0.31 eV too high on average. The difference between two contacts or terminations was 0.66 eV off, which ties with the 0.67 eV of predicting none. Compounds and interface energies are unchecked. That comparison came before terminated faces were made to keep their order, and a rerun of most of those cases was no better. The calculated gap is 5.30 eV, against a measured 5.47 (as quoted by Baumann and Nemanich, Journal of Applied Physics 83, 2072, 1998). So these values are this method's, and aren't known to be a real contact's.", "properties": {}}, "notes": ["with one cell, the barrier is that of the arrangement found, and another search could give a different one", "every interface is clean and at 0 K; the search lets the outer 3 to 4 Å of each crystal mix, which for a reactive metal can take up most or all of the contact, as that may be only 11 Å thick", "the search is short and can miss the lowest arrangement, and the barriers have no image lowering or band bending", "the k-mesh is shifted to leave out the zone's centre, so states at a band's very edge aren't sampled; a negative barrier means that the Fermi level lies in the band, and its size is rough", "VASP supplied the band edges' small steps from the k-mesh to the true extrema, and the spin–orbit shift"], "caution": "Some of these results are doubtful; see the notes after them.", "electron_barrier_eV": 3.98, "hole_barrier_eV": 1.32, "hse06_band_gap_eV": 5.3, "interface_energy_J_per_m2": 3.7, "interface_energy_with_no_reservoir_J_per_m2": 3.86, "values_are": "means over the cells", "cells_without_a_result": 0, "barrier_standard_error_eV": 0.14, "barrier_standard_error_is": "from the 0.14 eV by which such a contact's cells usually scatter", "chemical_potentials_against_the_elements_eV": {"C": 0.0, "Nb": -0.25, "Au": -0.13}, "cells": [{"contact_face": "(10-11)", "contact_strains_percent": [3.2, -6.5], "area_angstrom2": 43.9, "formula": "C160Au21Nb14", "electron_barrier_eV": 3.98, "hole_barrier_eV": 1.32, "interface_energy_J_per_m2": 3.7, "rough_electron_barriers_at_the_semiconductors_upper_and_lower_faces_from_the_field_in_its_middle_eV": [3.92, 4.03], "k_mesh": [6, 4, 1], "largest_force_eV_per_angstrom": 0.122, "relaxation_settled": false, "thickest_mixed_layer_angstrom": 0.0, "contact_atoms": 35, "contact_atoms_over_3.6_angstrom_from_the_semiconductors": 24, "structure_from_the_learned_potential": {"lattice_angstrom": [[0.0, 4.361, 0.0], [-10.071, 0.0, 0.0], [0.453, -0.988, 34.965]], "species": ["Au", "Au", "Nb", "Nb", "Au", "Au", "Au", "Au", "Au", "Nb", "Nb", "Nb", "C", "C", "C", "C", "C", "C", "C", "C", "C", "C", "C", "C", "C", "C", "C", "C", "C", "C", "C", "C", "C", "C", "C", "C", "C", "C", "C", "C", "C", "C", "C", "C", "C", "C", "C", "C", "C", "C", "C", "C", "C", "C", "C", "C", "C", "C", "C", "C", "C", "C", "C", "C", "C", "C", "C", "C", "C", "C", "C", "C", "C", "C", "C", "C", "C", "C", "C", "C", "C", "C", "C", "C", "C", "C", "C", "C", "C", "C", "C", "C", "C", "C", "C", "C", "C", "C", "C", "C", "C", "C", "C", "C", "C", "C", "C", "C", "C", "C", "C", "C", "C", "C", "C", "C", "C", "C", "C", "C", "C", "C", "C", "C", "C", "C", "C", "C", "C", "C", "C", "C", "C", "C", "C", "C", "C", "C", "C", "C", "C", "C", "C", "C", "C", "C", "C", "C", "C", "C", "C", "C", "C", "C", "C", "C", "C", "C", "C", "C", "C", "C", "C", "C", "C", "C", "C", "C", "C", "C", "C", "C", "Nb", "Nb", "Nb", "Au", "Au", "Au", "Au", "Nb", "Nb", "Au", "Au", "Au", "Au", "Nb", "Nb", "Au", "Au", "Au", "Au", "Nb", "Nb", "Au", "Au"], "cartesian_positions_angstrom": [[-4.605, 3.572, -13.611], [-9.973, 1.372, -13.146], [-6.545, 1.407, -13.217], [-1.664, 3.544, -12.962], [-8.449, 3.559, -12.893], [-3.506, 1.392, -12.479], [-6.272, 3.626, -11.357], [-1.421, 1.074, -10.702], [-9.825, 3.254, -10.606], [-3.433, 3.594, -10.326], [-7.856, 1.444, -10.289], [-5.062, 1.444, -10.247], [-5.01, 2.897, -8.481], [-1.263, 0.754, -8.484], [-6.317, 0.73, -8.474], [-3.783, 0.715, -8.461], [-7.557, 2.875, -8.468], [-2.52, 2.919, -8.45], [-10.059, 2.935, -8.468], [-8.798, 0.729, -8.437], [-6.294, 3.618, -8.038], [-2.517, 1.464, -7.996], [0.004, 1.466, -8.018], [-1.254, 3.654, -8.017], [-8.799, 3.634, -7.981], [-5.039, 1.447, -7.962], [-3.775, 3.628, -7.96], [-7.554, 1.454, -7.945], [-6.297, 3.632, -6.429], [-2.52, 1.452, -6.421], [-1.247, 3.64, -6.425], [-0.006, 1.465, -6.423], [-5.034, 1.448, -6.412], [-8.811, 3.632, -6.413], [-3.768, 3.633, -6.4], [-7.55, 1.455, -6.393], [-2.504, 0.003, -5.912], [-5.034, 4.352, -5.913], [-7.557, 4.358, -5.908], [0.006, 0.009, -5.914], [-1.265, 2.182, -5.914], [-6.285, 2.183, -5.909], [-3.775, 2.178, -5.908], [-8.812, 2.18, -5.906], [-7.555, 4.361, -4.365], [-2.513, 0.002, -4.369], [-6.286, 2.187, -4.365], [-10.067, 0.007, -4.369], [-5.038, 0.002, -4.369], [-1.26, 2.187, -4.365], [-8.81, 2.183, -4.363], [-3.775, 2.18, -4.363], [-3.774, 0.725, -3.854], [-5.03, 2.913, -3.85], [-1.256, 0.73, -3.854], [-2.518, 2.912, -3.853], [-8.812, 0.73, -3.85], [0.002, 2.912, -3.856], [-6.295, 0.729, -3.854], [-7.548, 2.91, -3.852], [-3.777, 0.727, -2.313], [-5.036, 2.907, -2.313], [-1.259, 0.727, -2.313], [-2.518, 2.907, -2.313], [-8.812, 0.727, -2.313], [0.0, 2.907, -2.313], [-6.294, 0.727, -2.313], [-7.553, 2.907, -2.313], [-2.518, 1.454, -1.799], [-3.777, 3.634, -1.799], [0.0, 1.454, -1.799], [-1.259, 3.634, -1.799], [-7.553, 1.454, -1.799], [-8.812, 3.634, -1.799], [-5.036, 1.454, -1.799], [-6.294, 3.634, -1.799], [-2.518, 1.454, -0.257], [-3.777, 3.634, -0.257], [0.0, 1.454, -0.257], [-1.259, 3.634, -0.257], [-7.553, 1.454, -0.257], [-8.812, 3.634, -0.257], [-5.036, 1.454, -0.257], [-6.294, 3.634, -0.257], [-1.259, 2.18, 0.257], [-2.518, 4.361, 0.257], [-8.812, 2.18, 0.257], [0.0, 4.361, 0.257], [-6.294, 2.18, 0.257], [-7.553, 4.361, 0.257], [-3.777, 2.18, 0.257], [-5.036, 4.361, 0.257], [-1.259, 2.18, 1.799], [-2.518, 4.361, 1.799], [-8.812, 2.18, 1.799], [0.0, 4.361, 1.799], [-6.294, 2.18, 1.799], [-7.553, 4.361, 1.799], [-3.777, 2.18, 1.799], [-5.036, 4.361, 1.799], [0.0, 2.907, 2.313], [-1.259, 0.727, 2.313], [-7.553, 2.907, 2.313], [-8.812, 0.727, 2.313], [-5.036, 2.907, 2.313], [-6.294, 0.727, 2.313], [-2.518, 2.907, 2.313], [-3.777, 0.727, 2.313], [-0.003, 2.908, 3.853], [-1.261, 0.728, 3.852], [-7.552, 2.911, 3.851], [-8.811, 0.731, 3.853], [-5.036, 2.904, 3.852], [-6.291, 0.725, 3.853], [-2.521, 2.907, 3.853], [-3.778, 0.723, 3.855], [-2.521, 1.452, 4.366], [-0.003, 1.454, 4.366], [-7.549, 1.456, 4.362], [-5.033, 1.452, 4.373], [-8.813, 3.638, 4.36], [-3.779, 3.63, 4.375], [-6.291, 3.633, 4.372], [-1.264, 3.636, 4.368], [-7.557, 1.453, 5.9], [-0.001, 1.455, 5.904], [-2.514, 1.459, 5.907], [-8.815, 3.633, 5.896], [-1.26, 3.641, 5.908], [-6.296, 3.63, 5.911], [-5.04, 1.449, 5.913], [-3.776, 3.633, 5.919], [-7.554, 0.0, 6.411], [-8.814, 2.183, 6.414], [-0.0, 0.002, 6.418], [-1.258, 2.188, 6.419], [-6.3, 2.175, 6.418], [-2.519, 4.367, 6.421], [-5.035, 4.358, 6.427], [-3.777, 2.174, 6.423], [-7.551, 0.005, 7.951], [-8.824, 2.174, 7.951], [-10.074, 4.363, 7.96], [-6.304, 2.173, 7.962], [-1.261, 2.187, 7.966], [-5.032, 4.352, 7.979], [-2.519, 0.004, 7.976], [-3.773, 2.176, 7.975], [-8.812, 0.722, 8.453], [-7.57, 2.912, 8.448], [-5.042, 2.894, 8.46], [-0.005, 2.908, 8.464], [-1.257, 0.735, 8.467], [-6.289, 0.716, 8.477], [-2.52, 2.913, 8.482], [-3.771, 0.726, 8.494], [-8.798, 0.734, 10.002], [-7.558, 2.906, 10.006], [-5.045, 2.892, 10.013], [-10.078, 2.908, 10.031], [-6.295, 0.722, 10.072], [-1.249, 0.741, 10.067], [-2.53, 2.915, 10.08], [-3.778, 0.719, 10.127], [-7.556, 1.458, 10.481], [-8.834, 3.651, 10.492], [-10.035, 1.458, 10.51], [-1.258, 3.644, 10.519], [-5.042, 1.454, 10.531], [-6.312, 3.607, 10.528], [-2.496, 1.468, 10.537], [-3.813, 3.613, 10.547], [-7.912, 2.66, 12.267], [-4.987, 2.731, 12.33], [-0.31, 0.207, 12.326], [-2.12, 2.331, 12.84], [-6.634, 0.461, 13.323], [-3.976, 0.471, 13.755], [-9.739, 2.536, 14.265], [-1.467, 0.364, 14.89], [-6.518, 2.575, 15.131], [-8.52, 0.368, 15.377], [-3.526, 2.65, 15.309], [-6.279, 0.389, 16.932], [-1.102, 2.555, 16.652], [-8.169, 2.567, 17.335], [-2.983, 0.403, 17.161], [-4.909, 2.568, 17.597], [-10.073, 0.379, 17.767], [-7.914, 0.4, 19.377], [-2.603, 2.57, 19.009], [-9.766, 2.578, 19.736], [-4.536, 0.399, 19.498], [-6.429, 2.584, 19.842], [-1.57, 0.387, 20.128]]}, "structure_relaxed_in_r2scan": {"lattice_angstrom": [[0.0, 4.361, 0.0], [-10.071, 0.0, 0.0], [0.528, -1.077, 34.938]], "species": ["Au", "Au", "Nb", "Nb", "Au", "Au", "Au", "Au", "Au", "Nb", "Nb", "Nb", "C", "C", "C", "C", "C", "C", "C", "C", "C", "C", "C", "C", "C", "C", "C", "C", "C", "C", "C", "C", "C", "C", "C", "C", "C", "C", "C", "C", "C", "C", "C", "C", "C", "C", "C", "C", "C", "C", "C", "C", "C", "C", "C", "C", "C", "C", "C", "C", "C", "C", "C", "C", "C", "C", "C", "C", "C", "C", "C", "C", "C", "C", "C", "C", "C", "C", "C", "C", "C", "C", "C", "C", "C", "C", "C", "C", "C", "C", "C", "C", "C", "C", "C", "C", "C", "C", "C", "C", "C", "C", "C", "C", "C", "C", "C", "C", "C", "C", "C", "C", "C", "C", "C", "C", "C", "C", "C", "C", "C", "C", "C", "C", "C", "C", "C", "C", "C", "C", "C", "C", "C", "C", "C", "C", "C", "C", "C", "C", "C", "C", "C", "C", "C", "C", "C", "C", "C", "C", "C", "C", "C", "C", "C", "C", "C", "C", "C", "C", "C", "C", "C", "C", "C", "C", "C", "C", "C", "C", "C", "C", "Nb", "Nb", "Nb", "Au", "Au", "Au", "Au", "Nb", "Nb", "Au", "Au", "Au", "Au", "Nb", "Nb", "Au", "Au", "Au", "Au", "Nb", "Nb", "Au", "Au"], "cartesian_positions_angstrom": [[-4.61, 3.613, -13.619], [-9.951, 1.408, -13.19], [-6.526, 1.424, -13.258], [-1.609, 3.586, -13.013], [-8.459, 3.597, -12.868], [-3.501, 1.432, -12.491], [-6.253, 3.645, -11.366], [-1.469, 1.111, -10.688], [-9.854, 3.264, -10.601], [-3.414, 3.553, -10.406], [-7.841, 1.449, -10.331], [-5.08, 1.447, -10.226], [-5.01, 2.903, -8.469], [-1.264, 0.743, -8.485], [-6.327, 0.722, -8.467], [-3.774, 0.704, -8.469], [-7.562, 2.871, -8.472], [-2.527, 2.917, -8.472], [-10.062, 2.925, -8.479], [-8.802, 0.726, -8.454], [-6.298, 3.614, -8.048], [-2.525, 1.461, -8.008], [0.003, 1.46, -8.022], [-1.26, 3.642, -8.023], [-8.801, 3.632, -7.995], [-5.038, 1.443, -7.972], [-3.773, 3.626, -7.948], [-7.561, 1.448, -7.939], [-6.296, 3.628, -6.432], [-2.517, 1.454, -6.427], [-1.257, 3.638, -6.436], [-0.004, 1.454, -6.433], [-5.037, 1.448, -6.404], [-8.81, 3.633, -6.422], [-3.777, 3.633, -6.401], [-7.556, 1.45, -6.392], [-2.515, 0.002, -5.915], [-5.038, 4.354, -5.914], [-7.553, 4.355, -5.912], [-0.001, 0.0, -5.922], [-1.259, 2.181, -5.923], [-6.297, 2.179, -5.914], [-3.774, 2.179, -5.91], [-8.816, 2.18, -5.912], [-7.551, 4.357, -4.365], [-2.514, -0.0, -4.368], [-6.294, 2.18, -4.364], [-10.071, -0.0, -4.371], [-5.036, -0.002, -4.364], [-1.258, 2.182, -4.372], [-8.816, 2.179, -4.366], [-3.776, 2.178, -4.364], [-3.775, 0.726, -3.856], [-5.036, 2.905, -3.855], [-1.257, 0.727, -3.857], [-2.516, 2.907, -3.856], [-8.812, 0.725, -3.857], [-0.001, 2.907, -3.856], [-6.293, 0.725, -3.854], [-7.555, 2.905, -3.855], [-3.777, 0.727, -2.313], [-5.036, 2.907, -2.313], [-1.259, 0.727, -2.313], [-2.518, 2.907, -2.313], [-8.812, 0.727, -2.313], [0.0, 2.907, -2.313], [-6.294, 0.727, -2.313], [-7.553, 2.907, -2.313], [-2.518, 1.454, -1.799], [-3.777, 3.634, -1.799], [0.0, 1.454, -1.799], [-1.259, 3.634, -1.799], [-7.553, 1.454, -1.799], [-8.812, 3.634, -1.799], [-5.036, 1.454, -1.799], [-6.294, 3.634, -1.799], [-2.518, 1.454, -0.257], [-3.777, 3.634, -0.257], [0.0, 1.454, -0.257], [-1.259, 3.634, -0.257], [-7.553, 1.454, -0.257], [-8.812, 3.634, -0.257], [-5.036, 1.454, -0.257], [-6.294, 3.634, -0.257], [-1.259, 2.18, 0.257], [-2.518, 4.361, 0.257], [-8.812, 2.18, 0.257], [0.0, 4.361, 0.257], [-6.294, 2.18, 0.257], [-7.553, 4.361, 0.257], [-3.777, 2.18, 0.257], [-5.036, 4.361, 0.257], [-1.259, 2.18, 1.799], [-2.518, 4.361, 1.799], [-8.812, 2.18, 1.799], [0.0, 4.361, 1.799], [-6.294, 2.18, 1.799], [-7.553, 4.361, 1.799], [-3.777, 2.18, 1.799], [-5.036, 4.361, 1.799], [0.0, 2.907, 2.313], [-1.259, 0.727, 2.313], [-7.553, 2.907, 2.313], [-8.812, 0.727, 2.313], [-5.036, 2.907, 2.313], [-6.294, 0.727, 2.313], [-2.518, 2.907, 2.313], [-3.777, 0.727, 2.313], [-0.001, 2.909, 3.853], [-1.261, 0.727, 3.855], [-7.552, 2.909, 3.853], [-8.812, 0.73, 3.852], [-5.035, 2.907, 3.856], [-6.292, 0.728, 3.855], [-2.519, 2.908, 3.856], [-3.777, 0.726, 3.857], [-2.52, 1.454, 4.37], [-0.002, 1.455, 4.365], [-7.552, 1.456, 4.364], [-5.034, 1.454, 4.371], [-8.812, 3.637, 4.362], [-3.777, 3.633, 4.373], [-6.292, 3.634, 4.368], [-1.261, 3.634, 4.369], [-7.552, 1.455, 5.903], [-0.003, 1.457, 5.906], [-2.52, 1.455, 5.916], [-8.813, 3.637, 5.901], [-1.263, 3.636, 5.912], [-6.29, 3.636, 5.91], [-5.033, 1.454, 5.917], [-3.774, 3.635, 5.921], [-7.55, 0.001, 6.411], [-8.812, 2.184, 6.41], [-0.004, 0.003, 6.415], [-1.263, 2.183, 6.424], [-6.294, 2.18, 6.42], [-2.518, 4.364, 6.434], [-5.03, 4.363, 6.43], [-3.776, 2.18, 6.435], [-7.551, 0.004, 7.952], [-8.818, 2.182, 7.948], [-10.075, 4.363, 7.957], [-6.295, 2.175, 7.969], [-1.264, 2.186, 7.973], [-5.027, 4.363, 7.986], [-2.515, 0.002, 7.993], [-3.775, 2.177, 7.993], [-8.813, 0.726, 8.44], [-7.563, 2.913, 8.444], [-5.041, 2.907, 8.468], [-0.006, 2.907, 8.461], [-1.254, 0.737, 8.477], [-6.289, 0.717, 8.482], [-2.52, 2.911, 8.502], [-3.766, 0.726, 8.515], [-8.8, 0.742, 9.984], [-7.552, 2.908, 9.996], [-5.04, 2.901, 10.024], [-10.08, 2.915, 10.028], [-6.29, 0.723, 10.079], [-1.248, 0.744, 10.062], [-2.53, 2.921, 10.095], [-3.776, 0.723, 10.146], [-7.552, 1.443, 10.456], [-8.851, 3.668, 10.491], [-10.023, 1.467, 10.517], [-1.258, 3.65, 10.535], [-5.042, 1.456, 10.548], [-6.314, 3.611, 10.529], [-2.497, 1.473, 10.562], [-3.807, 3.614, 10.574], [-7.926, 2.61, 12.208], [-5.024, 2.688, 12.376], [-0.271, 0.13, 12.33], [-2.224, 2.082, 12.754], [-6.788, 0.405, 13.206], [-4.288, 0.434, 14.1], [-9.756, 2.48, 14.223], [-1.496, 0.312, 14.876], [-6.508, 2.53, 15.087], [-8.503, 0.313, 15.355], [-3.335, 2.596, 15.278], [-6.206, 0.346, 16.849], [-1.009, 2.516, 16.672], [-8.11, 2.518, 17.293], [-2.952, 0.361, 17.12], [-4.848, 2.525, 17.537], [-9.989, 0.336, 17.742], [-7.806, 0.352, 19.307], [-2.562, 2.528, 18.991], [-9.686, 2.523, 19.678], [-4.475, 0.344, 19.441], [-6.357, 2.531, 19.818], [-1.495, 0.344, 20.074]]}}], "notes_on_the_results": {"notes": ["the relaxation of cell 1 stopped before it had settled, so those values aren't a fully relaxed interface's", "the search could add or remove atoms at the chemical potentials given, as if from a reservoir, and the interface energy includes what that gained; had the two crystals been their only source, with pure elements left over, the same cells would give 3.86 J/m², or less if those elements reacted in turn"]}, "run_times": ["structure search with the learned potential PET-MAD, 2 runs (136 to 195 atoms): 965 to 1,132 s each on 16 vCPUs (AMD EPYC).", "r²SCAN relaxation in our DFT code (195 atoms): 976 s on 16 vCPUs (Intel Xeon).", "r²SCAN single point in our DFT code (195 atoms): 681 s on 16 vCPUs (Intel Xeon)."]}